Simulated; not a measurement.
{"formula": "ZrTiCS", "space_group": "P6_3mc", "property": "optical response and colour of a metal", "method": {"name": "r²SCAN", "program": "dft", "known_error": "In our tests on 21 metals, its reflectance near 633 nm missed the measured one by 4 percentage points in the median, but by 19 to 28 in copper, TiN and AuAl₂, and in an earlier test by 38 in VN."}, "notes": ["The spectrum is that of independent particles, without local fields or spin–orbit coupling. The free electrons' damping isn't calculated, but taken as 0.1 eV. The transitions between bands are smeared by 0.1 eV, and their lifetimes, which would smooth peaks and dips, are left out.", "A reflectance is a flat surface's at normal incidence, and the colour is that of its mirror reflection in daylight. They and ε are means over polarisations. The film is free-standing and has that mean ε, and the sunlight is AM1.5G. The sphere is far smaller than the wavelength, and a value for a range is a mean over photon energy.", "The lowest plasmon is taken as the first energy at which ε₁ rises through zero with an ε₂ under 2, or under 5 if that zero is sharp. The strongest peak of energy loss can lie far higher. Over 8 eV ε₁ often grazes zero, so the plasmon can be many eV wide, and another zero could have counted. Its energy hasn't been tested against measurement."], "structure": {"cell": {"a": 3.323, "c": 11.706}, "sites": [["Zr", "2b", "1/3", "2/3", 0], ["Ti", "2b", "1/3", "2/3", 0.3005], ["C", "2a", 0, 0, 0.3911], ["S", "2b", "1/3", "2/3", 0.6577]], "relaxed_in": "r²SCAN", "starting_structure": "a calculated one from the Open Quantum Materials Database"}, "values": {"unscreened_plasma_energy_of_free_electrons_eV": 2.9, "least_unscreened_plasma_energy_over_polarisations_eV": 2.25, "polarisation_of_plasmon_and_onset": "across c", "lowest_plasmon_eV": 21.16, "interband_onset_eV": null, "reflectance_percent": {"450 nm": 34, "550 nm": 42, "633 nm": 45, "650 nm": 47}, "permittivity_at_633_nm": {"ε1": 1.1, "ε2": 11}, "interband_ε2": {"0.5 eV": 52, "0.75 eV": 47, "1 eV": 35, "1.25 eV": 28, "1.5 eV": 17, "2 eV": 11, "3 eV": 9.9, "5 eV": 12}, "colour_CIELAB": {"L*": 71, "a*": -1, "b*": 8, "C*": 8}, "sunlight_absorbed_by_an_opaque_piece_percent": 48, "daylight_through_a_10_nm_film_percent": 39, "width_of_hyperbolic_range_eV": 0.0, "absorption_of_a_small_sphere_in_water_um2_per_um3": {"400 to 700 nm": 20, "700 to 1350 nm": 6.3}, "mean_interband_ε2_from_800_to_2500_nm": 35}, "ground_state": {"method": "r²SCAN", "program": "dft", "energy_above_hull_meV_per_atom": 33, "magnetic_order": "none"}, "notes_on_the_results": {"notes": ["The free electrons' plasma energy is 2.90 eV (3.2 across c and 2.3 along c). The plasmon is given for light polarised across c, where the crystal conducts best. That polarisation's ε₁ first rises through zero at 2.48 eV, but with an ε₂ of 7.7 that is too damped to count as a plasmon. The lowest zero that is sharp, or has little loss, is the plasmon at 21.16 eV.", "Up to 8 eV, the mean ε₂ of the transitions between bands has a local peak of 12 at 5.1 eV. For light polarised across c, the ε₂ of the transitions between bands is already over 1 at 0.3 eV, the lowest energy that is looked at, so no onset is given. A clear window, in which it stays under 1 just above the plasmon, is looked for only where the plasmon lies under 5 eV.", "At 633 nm, by axis, ε is −2.2 + 9.4i across c and 7.7 + 13i along c. Depending on the polarisation, it reflects 47% across c and 41% along c, a contrast of 6 points.", "The absorption of a small sphere of it in water has no strong, clear peak between 0.5 and 5 eV. The sphere's plasmon needs ε₁ near −3.5 and a small ε₂.", "From 0.35 eV to 2.47 eV, ε₁ is negative for one polarisation and positive for another, and that is the widest of several such stretches. But to count as hyperbolic it has to be larger in size than ε₂ in both, and no such range is 0.05 eV wide. Within that stretch it comes nearest at 1.83 eV, where ε is −4.9 + 10i across c and 6.4 + 14i along c."]}, "run_times": {"this_property": ["r²SCAN single point with independent-particle optics (8 atoms, 676 k-points, 91 bands, k·p interpolation between the k-points): 57 s on 4 vCPUs (AMD EPYC)."]}}